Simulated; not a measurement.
{"film": "amorphous sp²-bonded BN", "guest": "Os", "charge": "0", "method": "Plane-wave PAW DFT in our DFT code, at Γ, in fixed periodic cells with one added atom of the guest. Many starts were proposed by a learned potential, and r²SCAN found every structure here, with a cutoff of 330 eV, coarse grids and a held total spin. Energies are single points at those structures, with a free spin and the program's search for lower electronic states, in r²SCAN, r²SCAN+rVV10 and PBEsol at 570 eV, and in HSE06 and DD-PBE0 at 510 eV. (The cutoffs are smooth, and the program's warnings quote their upper ends, 10% higher.) Another method may prefer another site, spin or path than r²SCAN's. DD-PBE0 is PBE0 with 1/ε∞ of exact exchange, here 0.27. A full shell with a wide gap was tested for a magnetic state only in r²SCAN. There is no spin–orbit coupling, and no thermal or zero-point term. A cell's highest filled and lowest empty Kohn–Sham levels are given where they lie at the guest, shifted for its images, which can put them outside the gap.", "cells": "The film is modelled by 5 periodic cells, with no surface, which were chosen from 12 for a low energy and a wide gap. Each was built from chosen groups, with no dangling bond, by Wooten, Winer and Weaire's bond switching on our own rough springs, at a chosen 2.1 g/cm³, so its chemistry is assumed, and a deposited film has more defects. The learned potential PET-MAD-S 1.6 then relaxed each, with or without a brief anneal, and kept whichever of 20 or more local disturbances lowered it, and r²SCAN+rVV10 relaxed it to zero stress. This record uses 3 of them.", "check_against_measurements": "This film and charge haven't been checked. In the method's main check, which it missed, singly charged ions' barriers in SiO₂ and As₂Se₃ were about a quarter too low. Six looser comparisons were from 56% too low to 31% too high, and four disputed or doubtful measurements were missed by factors of 2 to 9.", "known_errors": "Cells' barriers scatter by a median 21% of their mean. A missed chain leaves a barrier too high, and a missed site too low. Searched twice as hard from another seed, 11 barriers under 2.8 eV moved by a mean of 7% (37% at worst). Higher ones are usually too high: 11 moved by a mean of 12% (39% at worst), mostly downwards. The RPA, at r²SCAN's structures, differed from 113 full shells' barriers by a mean of 4%, and VASP's r²SCAN from 14 barriers by 1%. In cells four times as large, 9 barriers at charge +1 moved by a mean of 1.4%, and 3 other saddles weren't found again. Real films have rarer and deeper traps, and other defects, than a few small cells do.", "film_alone": {"atoms_in_a_cell": {"B": 66, "N": 66}, "density_g_per_cm3": 2.14, "r²SCAN_permittivity_at_Γ_as_a_median_of_three_cells": {"static": 5.74, "optical": 3.69}, "gap_at_Γ_eV": {"r²SCAN": 2.53, "r²SCAN+rVV10": 2.5, "PBEsol": 1.99, "HSE06": 3.39, "DD-PBE0": 4.33}, "flaws_summed_over_these_cells": {"B with 4 bonds": 2}}, "definitions": "A cell's barrier is the highest top on the lowest chain of hops found that takes the guest from its lowest site to a site at least 10 Å away, and counts from the lowest site. The search, in r²SCAN, pulled the guest from the low sites in many directions, ran elastic bands between some of them, converged the saddles that mattered, and relaxed to both sides of each. The other methods were run only at the first site and r²SCAN's one or two highest tops, so they can miss their own highest. It's that atom's own barrier, with no field and no other defect. The charge is the whole cell's, and the barrier has no correction for its images. The film's strain energy is that of its atoms as they stand, with the guest taken away, over the untouched film. Its lasting change compares the last site with the first, each emptied and relaxed. Two of the film's atoms count as bonded up to 0.33 Å over their covalent radii's sum, unless both are Si, Ge, B or P and they share two or more N, O or C neighbours. A bond is listed as broken or made only if their distance also changes by over 0.5 Å, and a metal's contacts with metals, Si or Ge aren't listed.", "this_charge's_mean_energy_over_the_stablest_at_mid-gap_eV": {"r²SCAN": 0.0, "HSE06": 0.0}, "methods_spread_percent_of_r²SCAN's": 3, "methods_agree_on_the_cells'_order": true, "rates": {"about": "log₁₀ of the rate a second of such a move, from each method's mean barrier, with an assumed prefactor of 10¹³ a second, no field, and the film and the charge unchanged. An error of 0.2 eV is 1.5 powers of ten at 400 °C.", "100 °C": {"r²SCAN": -38.2, "r²SCAN+rVV10": -38.6, "PBEsol": -37.5, "HSE06": -37.2, "DD-PBE0": -37.5, "r²SCAN's_slowest_and_fastest_cells": [-55.6, -23.6]}, "400 °C": {"r²SCAN": -15.4, "r²SCAN+rVV10": -15.6, "PBEsol": -15.0, "HSE06": -14.9, "DD-PBE0": -15.0, "r²SCAN's_slowest_and_fastest_cells": [-25.0, -7.3]}}, "by_cell": {"cell 1": {"search": "7 paths that a learned potential proposed, 1153 pulls (320 of them drawing together atoms of the film that had lost a bond) and 30 bands met 476 sites and 96 converged saddles, in 73,152 force calls, of which the last 2,090 gained little or nothing.", "r²SCAN": {"lowest_site": {"film's_bonds_changed": {"broken": {"B–N": 9}, "made": {"B–N": 11}}, "neighbours_Å": "N 2.10, N 2.14, B 2.17, B 2.17, N 2.19, N 2.24, B 2.42, N 2.50", "guest's_Bader_charge_e": 0.7, "cell's_moment_μB": 0, "highest_filled_level": {"over_the_film's_valence_edge_eV": 0.04, "share_on_the_guest": 0.46}, "film's_strain_energy_eV": 4.45, "atoms_within_3.6_Å_of_the_guest_xyz": "N 1.39 -1.39 -0.75; N -1.99 0.47 0.64; B 1.21 1.28 1.26; B 1.74 -1.11 0.68; N -0.44 0.95 -1.93; N 0.64 -1.45 1.58; B 1.84 1.41 -0.70; N -0.91 -2.10 -1.01; B -0.52 -1.22 2.13; B -1.51 1.97 0.83; B 0.49 -2.57 -1.06; B 2.09 -0.83 -1.86; B 0.11 2.27 -2.04; N 2.52 0.52 -1.72; B -2.66 -0.45 1.62; N 1.24 2.62 -1.26; B -2.90 1.31 -0.16; N 2.58 1.78 0.64; B -1.37 0.51 -2.89; N 3.08 -0.66 1.09; N 1.13 1.59 2.71; N -1.81 -1.07 2.66; N -1.11 2.59 2.03; N -2.37 2.60 -0.17; B -1.84 -2.00 -2.27"}, "highest_top": {"distance_from_the_lowest_site_Å": 9.8, "film's_bonds_changed_since_then": {"broken": {"B–N": 6}, "made": {"B–N": 7}}, "neighbours_Å": "B 2.04, N 2.12, B 2.13, N 2.16, N 2.31, B 2.33", "guest's_Bader_charge_e": 0.24, "cell's_moment_μB": 0.0, "guest's_Hirshfeld_moment_μB": 0.02, "highest_filled_level": {"over_the_film's_valence_edge_eV": 0.5, "share_on_the_guest": 0.55}, "lowest_empty_level": {"over_the_film's_valence_edge_eV": 1.77, "share_on_the_guest": 0.52}, "film's_strain_energy_eV": -0.21, "atoms_within_3.6_Å_of_the_guest_xyz": "B -0.92 0.05 1.82; N 2.10 0.26 -0.17; B -0.24 -1.86 1.02; N -2.01 0.25 0.75; N -1.29 -1.91 -0.10; B -2.19 -0.76 -0.25; N -0.31 1.34 2.17; B 2.49 -0.71 0.92; N -0.68 -1.27 2.35; B 2.23 1.68 0.19; B 2.58 -0.11 -1.52; B -2.91 1.36 0.95; B -1.00 2.59 1.89; N 2.61 -2.09 0.60; N -3.02 -0.74 -1.40; N 0.35 -3.27 1.17; N 2.65 -1.50 -1.76"}, "hops": [{"top_eV": 4.03, "neighbours_at_the_top_Å": "N 1.88, N 1.93, B 2.00, N 2.68", "next_site_eV": 2.4, "neighbours_there_Å": "N 1.86, B 2.00, B 2.14, N 2.23", "guest_moves_Å": 0.5, "film's_largest_move_Å": 1.4, "lesser_sites_passed": 8}, {"top_eV": 4.1, "top_is": "the highest point of a pull or a band, as no saddle converged", "neighbours_at_the_top_Å": "N 2.03, N 2.15, B 2.16, B 2.25, N 2.41, N 2.43", "next_site_eV": 2.1, "neighbours_there_Å": "B 1.96, N 2.00, N 2.17, B 2.31, N 2.65", "guest_moves_Å": 0.4, "film's_largest_move_Å": 0.5}, {"top_eV": 4.87, "neighbours_at_the_top_Å": "N 1.96, B 2.09, N 2.12, N 2.13, B 2.20", "next_site_eV": 2.35, "neighbours_there_Å": "B 1.92, N 2.15, N 2.19, B 2.41", "guest_moves_Å": 3.9, "film's_largest_move_Å": 1.5, "lesser_sites_passed": 4}, {"top_eV": 3.96, "top_is": "the highest point of a pull or a band, as no saddle converged", "neighbours_at_the_top_Å": "B 1.97, N 2.08, B 2.17, N 2.26, B 2.43", "next_site_eV": 2.12, "neighbours_there_Å": "B 2.06, B 2.07, N 2.11, N 2.24, N 2.27, B 2.33", "guest_moves_Å": 1.5, "film's_largest_move_Å": 0.4}, {"top_eV": 3.91, "neighbours_at_the_top_Å": "N 2.12, B 2.13, B 2.15, N 2.29", "next_site_eV": 3.04, "neighbours_there_Å": "B 2.05, B 2.10, N 2.21, N 2.22, B 2.25, N 2.26, N 2.48", "guest_moves_Å": 4.4, "film's_largest_move_Å": 1.3, "lesser_sites_passed": 5}, {"top_eV": 5.08, "neighbours_at_the_top_Å": "B 2.04, N 2.12, B 2.13, N 2.16, N 2.31, B 2.33", "next_site_eV": 3.84, "neighbours_there_Å": "N 2.11, B 2.11, N 2.14, N 2.19, B 2.27, B 2.32", "guest_moves_Å": 3.7, "film's_largest_move_Å": 0.5, "lesser_sites_passed": 2}], "film's_bonds_changed_at_the_end": {"broken": {"B–N": 6}, "made": {"B–N": 7}}, "lasting_change_in_the_film_eV": -3.52}}, "cell 2": {"search": "11 paths that a learned potential proposed, 289 pulls (28 of them drawing together atoms of the film that had lost a bond) and 12 bands met 205 sites and 63 converged saddles, in 21,903 force calls, of which the last 4,101 gained little or nothing.", "r²SCAN": {"lowest_site": {"film's_bonds_changed": {"broken": {"B–N": 2}, "made": {"B–N": 2}}, "neighbours_Å": "B 1.95, N 1.99, N 2.14, N 2.22, B 2.24, B 2.35", "guest's_Bader_charge_e": 0.32, "cell's_moment_μB": 0, "highest_filled_level": {"over_the_film's_valence_edge_eV": 0.3, "share_on_the_guest": 0.48}, "film's_strain_energy_eV": 0.89, "atoms_within_3.6_Å_of_the_guest_xyz": "B 1.83 -0.05 -0.68; N 0.12 1.96 -0.33; N 1.98 -0.29 0.74; N -1.66 0.73 -1.29; B -0.70 -0.12 -2.12; B -0.27 -0.37 2.31; B -1.19 2.03 -0.83; B 1.98 0.70 1.86; N 0.96 0.43 2.75; N 0.44 0.51 -2.88; N -1.67 0.17 2.46; B 2.38 -1.66 0.93; B 0.92 2.95 0.34; N 2.67 0.40 -1.69; N 1.45 -2.75 0.92; B 1.72 1.16 -2.51; N -0.18 -1.82 2.71; N -1.41 -1.20 -2.86; B -2.30 1.43 2.10; B 0.39 -2.88 1.93; B -3.07 0.43 -1.72"}, "highest_top": {"distance_from_the_lowest_site_Å": 9.1, "film's_bonds_changed_since_then": {"made": {"B–N": 1}}, "neighbours_Å": "N 2.04, N 2.12, B 2.20", "guest's_Bader_charge_e": 0.27, "cell's_moment_μB": 0.0, "guest's_Hirshfeld_moment_μB": 0.03, "highest_filled_level": {"over_the_film's_valence_edge_eV": 0.93, "share_on_the_guest": 0.77}, "film's_strain_energy_eV": -1.41, "atoms_within_3.6_Å_of_the_guest_xyz": "N -0.84 1.27 -1.35; N 0.75 -0.43 -1.93; B -0.02 2.15 -0.45; B -2.16 0.68 -1.06; B -0.03 0.72 -2.42; B 2.24 -0.33 -1.92; N -0.95 2.98 0.39; N 2.03 -0.33 2.48; N -2.95 1.41 0.00; N 1.10 2.87 -1.22; B 0.22 -3.33 0.38; B 0.53 -1.48 -2.98; N 0.82 -2.93 1.61; N -1.17 -3.23 0.19; N 2.85 -1.51 -1.22"}, "hops": [{"top_eV": 2.69, "neighbours_at_the_top_Å": "B 2.03, N 2.06, N 2.10, B 2.26", "next_site_eV": 0.32, "neighbours_there_Å": "N 2.09, N 2.13, B 2.15, N 2.22, N 2.22, B 2.24, B 2.34", "guest_moves_Å": 3.8, "film's_largest_move_Å": 0.7, "lesser_sites_passed": 2}, {"top_eV": 2.4, "neighbours_at_the_top_Å": "N 2.09, B 2.12, N 2.15, B 2.16, B 2.16, B 2.39, B 2.40, N 2.49", "next_site_eV": 0.63, "neighbours_there_Å": "N 1.92, B 2.13, N 2.22, B 2.24, B 2.29, B 2.32, B 2.44, N 2.54", "guest_moves_Å": 1.6, "film's_largest_move_Å": 1.3, "lesser_sites_passed": 1}, {"top_eV": 2.39, "neighbours_at_the_top_Å": "N 2.07, N 2.18, N 2.23, B 2.24, B 2.39, B 2.46, N 2.50", "next_site_eV": 0.62, "neighbours_there_Å": "B 1.98, N 2.06, N 2.23, N 2.23, N 2.25, B 2.26, B 2.37", "guest_moves_Å": 4.0, "film's_largest_move_Å": 1.2, "lesser_sites_passed": 5}, {"top_eV": 2.17, "neighbours_at_the_top_Å": "N 2.14, N 2.19, B 2.23, N 2.25, N 2.42, N 2.70, B 2.72", "next_site_eV": 0.07, "neighbours_there_Å": "B 2.08, N 2.15, N 2.17, N 2.31, N 2.64, B 2.67, B 2.76", "guest_moves_Å": 1.3, "film's_largest_move_Å": 1.0}, {"top_eV": 2.71, "neighbours_at_the_top_Å": "N 2.04, N 2.12, B 2.20", "next_site_eV": 1.1, "neighbours_there_Å": "B 2.05, N 2.06, N 2.12, B 2.16, N 2.41", "guest_moves_Å": 4.0, "film's_largest_move_Å": 0.7, "lesser_sites_passed": 3}, {"top_eV": 2.39, "neighbours_at_the_top_Å": "B 2.00, B 2.04, N 2.07, N 2.10", "next_site_eV": 0.32, "neighbours_there_Å": "N 1.96, B 1.99, B 2.08, N 2.16, N 2.20", "guest_moves_Å": 3.2, "film's_largest_move_Å": 0.8, "lesser_sites_passed": 5}], "film's_bonds_changed_at_the_end": {"broken": {"B–N": 1}, "made": {"B–N": 2}}, "lasting_change_in_the_film_eV": 0.0}}, "cell 3": {"search": "8 paths that a learned potential proposed, 498 pulls (96 of them drawing together atoms of the film that had lost a bond) and 21 bands met 253 sites and 42 converged saddles, in 28,383 force calls, of which the last 7,905 gained little or nothing.", "r²SCAN": {"lowest_site": {"film's_bonds_changed": {"broken": {"B–N": 4}, "made": {"B–N": 5}}, "neighbours_Å": "B 2.03, N 2.04, N 2.11, B 2.12, N 2.18, N 2.22", "guest's_Bader_charge_e": 0.37, "cell's_moment_μB": 0, "highest_filled_level": {"over_the_film's_valence_edge_eV": 0.35, "share_on_the_guest": 0.57}, "film's_strain_energy_eV": -0.47, "atoms_within_3.6_Å_of_the_guest_xyz": "B -1.81 -0.49 -0.78; N 0.59 -1.26 -1.49; N -0.22 -2.01 0.62; B -0.93 1.87 -0.38; N 0.53 2.04 -0.57; N -1.27 1.48 1.05; B 1.78 -0.38 -1.48; B 0.37 -2.46 -0.55; B 1.51 2.12 0.49; B -2.29 0.47 1.40; B -0.33 1.72 2.12; N -2.78 -0.38 0.32; N 1.05 1.90 1.87; B 0.88 1.91 -1.99; B -0.56 -1.58 -2.39; N -1.89 -1.19 -2.03; N 1.66 0.80 -2.40; B -1.06 -2.42 1.70; N -1.91 2.49 -1.26; N 3.19 -0.70 -1.08"}, "highest_top": {"distance_from_the_lowest_site_Å": 9.2, "film's_bonds_changed_since_then": {"broken": {"B–N": 1}, "made": {"B–N": 1}}, "neighbours_Å": "N 2.01, B 2.10, B 2.14, N 2.16, B 2.16, N 2.26, B 2.34, B 2.52, B 2.59", "guest's_Bader_charge_e": 0.26, "cell's_moment_μB": 0, "highest_filled_level": {"over_the_film's_valence_edge_eV": 0.64, "share_on_the_guest": 0.49}, "lowest_empty_level": {"over_the_film's_valence_edge_eV": 2.3, "share_on_the_guest": 0.27}, "film's_strain_energy_eV": 0.45, "atoms_within_3.6_Å_of_the_guest_xyz": "N 1.11 -1.66 0.27; B -0.09 -1.98 -0.70; B -0.43 1.38 1.58; N 2.04 0.31 -0.62; B 0.76 2.02 -0.09; N -1.40 -1.77 -0.04; B -1.20 -1.43 1.41; N -1.42 1.93 0.50; B -0.06 1.41 -2.09; B 2.36 -0.90 0.10; B -2.12 1.31 -0.68; N 0.86 2.04 1.34; B 1.90 0.01 -2.02; N -1.56 1.42 -2.04; N 0.78 0.42 -2.84; N 0.73 2.58 -1.37; B 0.77 -2.72 1.27; N -0.86 1.00 2.90; N -0.19 -2.28 2.22; N -2.30 -0.90 2.24; N 0.12 -3.00 -1.66; B 1.93 1.81 2.27; N -3.41 0.73 -0.41; B -2.54 -2.33 -0.88"}, "hops": [{"top_eV": 3.25, "neighbours_at_the_top_Å": "N 2.00, N 2.17, N 2.20, B 2.31, B 2.45", "next_site_eV": 1.87, "neighbours_there_Å": "B 2.03, N 2.07, B 2.09, N 2.16, N 2.25, B 2.57", "guest_moves_Å": 2.0, "film's_largest_move_Å": 0.7, "lesser_sites_passed": 3}, {"top_eV": 3.41, "neighbours_at_the_top_Å": "B 2.06, N 2.18, B 2.21, N 2.21, B 2.23, N 2.31, N 2.37, N 2.71, B 2.75", "next_site_eV": 0.63, "neighbours_there_Å": "B 2.09, N 2.14, N 2.15, B 2.15, B 2.17, N 2.19, N 2.20", "guest_moves_Å": 1.8, "film's_largest_move_Å": 0.5}, {"top_eV": 2.6, "neighbours_at_the_top_Å": "B 2.03, N 2.05, N 2.19, B 2.22, N 2.26, N 2.31", "next_site_eV": 0.61, "neighbours_there_Å": "N 2.04, N 2.10, N 2.12, B 2.12, B 2.28", "guest_moves_Å": 1.9, "film's_largest_move_Å": 0.5, "lesser_sites_passed": 1}, {"top_eV": 2.57, "top_is": "the highest point of a pull or a band, as no saddle converged", "neighbours_at_the_top_Å": "B 2.02, N 2.07, N 2.09, N 2.15, B 2.58, N 2.58", "next_site_eV": 1.4, "neighbours_there_Å": "N 2.05, N 2.05, N 2.12, B 2.15, B 2.20, N 2.29", "guest_moves_Å": 1.1, "film's_largest_move_Å": 0.8}, {"neighbours_at_the_top_Å": "N 2.01, B 2.10, B 2.14, N 2.16, B 2.16, N 2.26, B 2.34, B 2.52, B 2.59", "next_site_eV": 2.56, "neighbours_there_Å": "B 1.97, N 2.00, B 2.04, N 2.08, B 2.50, B 2.52, B 2.60, B 2.76", "guest_moves_Å": 3.1, "film's_largest_move_Å": 1.6, "lesser_sites_passed": 5}, {"top_eV": 3.52, "neighbours_at_the_top_Å": "N 1.99, B 2.03, N 2.06, N 2.15, B 2.19, B 2.63", "next_site_eV": 2.29, "neighbours_there_Å": "N 2.02, N 2.04, B 2.05, N 2.14, B 2.24, B 2.26, B 2.33, B 2.46", "guest_moves_Å": 1.2, "film's_largest_move_Å": 0.9}], "film's_bonds_changed_at_the_end": {"broken": {"B–N": 1}, "made": {"B–N": 2}}, "lasting_change_in_the_film_eV": 1.2}}}, "doubts": ["Some of these results are doubtful; see the notes after them."], "notes_on_the_results": {"doubts": ["In cell 3 the guest leaves the film damaged, so a lower way probably exists, which may be a collective one."]}, "run_times": ["further relaxations at one charge, in r²SCAN at the searches' cutoff, in our DFT code, 3 runs (133 atoms): 95 to 141 s each on one H100.", "a stretch of the search for hops, in r²SCAN at the searches' cutoff, in our DFT code, 8 runs (133 atoms): 274 to 3,043 s each on one H100.", "searches for saddles and their ends with a learned potential, and not DFT, 6 runs (133 atoms): 484 to 779 s each on one shared H100.", "saddles from proposed paths, in r²SCAN at the searches' cutoff, in our DFT code, 3 runs (133 atoms): 226 to 409 s each on one H100.", "bands that could complete a lower chain, in r²SCAN at the searches' cutoff, in our DFT code, 3 runs (133 atoms): 64 to 78 s each on one H100.", "single points in r²SCAN, with the search for lower states, in our DFT code, 12 runs (132 to 133 atoms): 101 to 2,253 s each on 8 vCPUs (AMD EPYC 9755).", "single points in r²SCAN, then r²SCAN+rVV10, then PBEsol, with the search for lower states, in our DFT code, 8 runs (133 atoms): 173 to 698 s each on 8 vCPUs (AMD EPYC 9755).", "single points in HSE06, then DD-PBE0, with the search for lower states, in our DFT code, 8 runs (133 atoms): 26 to 82 s each on one H100.", "relaxations of the film with the guest taken out, in r²SCAN at the searches' cutoff, in our DFT code, 3 runs (132 atoms): 442 to 541 s each on 4 vCPUs (AMD EPYC 9755)."]}